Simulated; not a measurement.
{"formula": "La2Pd4InSi3", "space_group": "P-4m2", "property": "relaxed structure and formation energy", "method": {"name": "r²SCAN", "program": "dft", "known_error": "On alloys and other crystals with few anions or none in our tests, it missed measured formation enthalpies by 0.05 eV per atom and volumes by 1.5% on average. Its competing phases and elements may have used any of our builds. Put on one zero, their energies agreed within 0.13 meV per atom in nine of ten, but about one magnetic run in fifty ended in another state."}, "notes": ["A learned potential took the relaxation's first steps, and DFT finished it. No distortion of lower symmetry was looked for, except any that an order of spins or orbitals brings, so the crystal may be unstable against one.", "The hull is built from a list of measured and predicted phases of these elements, in the same method. Most of those were relaxed by a learned potential and then loosely by DFT, which in a few left the potential's cell as it was.", "In our tests the cohesive energies of 22 transition metals missed by 0.4 eV per atom on average, and a compound carries its elements' errors in proportion.", "The states at the Fermi level are averaged over about 0.1 eV.", "A label such as Pd1 counts that element's sites, in the structure's order.", "Our list of phases has no other structure of this formula, so none was compared."], "values": {"formation_energy_eV_per_atom": -0.88, "energy_above_hull_meV_per_atom": 38, "cohesive_energy_eV_per_atom": 4.95, "band_gap_eV": 0.0, "states_at_fermi_level_per_eV_per_atom": 0.54, "unenhanced_sommerfeld_coefficient_mJ_per_K2_per_mol_of_atoms": 1.28, "density_g_per_cm3": 7.74, "volume_Å3_per_atom": 19.37, "magnetic_order": "none", "dimensions_of_bonding": 3, "is_polar": false, "nearest_neighbours_Å": {"Pd–Si": 2.42, "Pd–In": 2.64, "La–Pd": 3.27}, "neighbours": {"La": "8 Pd (4 at 3.27 and 4 at 3.32 Å), 6 Si (4 at 3.31 and 2 at 3.43 Å) and 2 In at 3.43 Å [1 more Si at 3.76 Å]", "Pd1 and Pd2": "4 Si at 2.50 Å, 4 Pd at 3.06 Å and 4 La at 3.32 Å", "Pd3": "3 Si (1 at 2.42 and 2 at 2.64 Å), 2 In at 2.64 Å and 4 La at 3.27 Å", "In": "4 Pd at 2.64 Å, 4 Si at 3.06 Å and 4 La at 3.43 Å [distorted cuboctahedron]", "Si1": "4 Pd at 2.64 Å, 4 In at 3.06 Å and 4 La at 3.43 Å [distorted cuboctahedron]", "Si2": "5 Pd (1 at 2.42 and 4 at 2.50 Å) and 4 La at 3.31 Å [1 more La at 3.76 Å]"}, "shortest_distances_of_other_pairs_Å": {"Si–Si": 3.95}, "lowest_mixture_of_other_formulas": [{"formula": "LaPd2Si2", "space_group": "I4/mmm", "share_of_atoms": 0.75, "formation_energy_eV_per_atom": -0.958, "structure_is_from": "the Materials Project"}, {"formula": "La2Pd3In4", "space_group": "Pnma", "share_of_atoms": 0.15, "formation_energy_eV_per_atom": -0.801, "structure_is_from": "OQMD"}, {"formula": "LaPd3In2", "space_group": "Pnma", "share_of_atoms": 0.1, "formation_energy_eV_per_atom": -0.795, "structure_is_by_analogy": true}], "energy_above_that_mixture_meV_per_atom": 38}, "structure": {"cell": {"a": 4.325, "c": 10.356}, "sites": [["La", "2g", 0, 0.5, 0.2428], ["Pd", "1a", 0, 0, 0], ["Pd", "1b", 0.5, 0.5, 0], ["Pd", "2g", 0, 0.5, 0.6456], ["In", "1c", 0.5, 0.5, 0.5], ["Si", "1d", 0, 0, 0.5], ["Si", "2g", 0, 0.5, 0.8794]], "relaxed_in": "r²SCAN", "before_relaxation": {"source": "a calculated one from the Alexandria database", "space_group": "P-4m2", "cell": {"a": 4.341, "c": 10.417}, "sites": [["La", "2g", 0, 0.5, 0.2426], ["Pd", "1a", 0, 0, 0], ["Pd", "1b", 0.5, 0.5, 0], ["Pd", "2g", 0, 0.5, 0.6478], ["In", "1c", 0.5, 0.5, 0.5], ["Si", "1d", 0, 0, 0.5], ["Si", "2g", 0, 0.5, 0.8803]]}}, "notes_on_the_results": {"notes": ["The formation energy is relative to double hcp La, fcc Pd (ferromagnetic in r²SCAN, unlike the real metal; the moments lower that metal by about 10 meV per Pd atom), tetragonal In and diamond Si.", "No lower state came from starting with parallel or opposed spins."]}, "run_times": {"relaxation_and_ground_state": ["The learned potential PET-MAD, first guess at the structure, which DFT may not use (10 atoms): 11 s on 4 vCPUs (AMD EPYC).", "r²SCAN single point, 9 runs (10 atoms): from 11 s (192 k-points, light settings) to 23 s (192 k-points, spin-polarised, light settings) on 4 vCPUs (AMD EPYC), summing to 2.7 min.", "r²SCAN single point, 3 runs (20 atoms, spin-polarised, light settings): from 12 s (96 k-points) to 36 s (128 k-points) on 16 vCPUs (AMD EPYC), summing to 66 s.", "r²SCAN relaxation (10 atoms, 196 k-points, 5 steps): 34 s on 4 vCPUs (AMD EPYC).", "r²SCAN single point with band energies (10 atoms, 256 k-points, bands at 115 k-points): 14 s on 16 vCPUs (AMD EPYC).", "Together these used 35 vCPU-minutes."]}}